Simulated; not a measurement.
{"material": "amorphous Y₀.₆Si₀.₄O₁.₇ on Ga₂AsP", "family": "amorphous insulators on silicon, germanium and other cubic channels", "design": {"channel": "Ga2AsP", "host": "Y", "guest": "Si", "share": 0.4, "nitrogen": 0}, "what": "one periodic stack of amorphous Y₀.₆Si₀.₄O₁.₇ and Ga₂AsP(001), with two interfaces", "formula": "Ga48Y28As20O92P20Si19", "method": "A stack is periodic, with two abrupt interfaces on Ga₂AsP(001), and has no native oxide, interlayer, hydrogen or fixed charge. Both of the channel's faces end in Ga. The insulator has just enough extra anions to take the electrons of the faces' cut bonds. The channel is an unstrained, ordered cell of eight atoms, and not a random alloy. The insulator was melted and quenched between the faces by the learned potential PET-MAD, with every mass set to 25 u, under restraints that keep the channel whole, its back bonds free of anions, the anions apart and the film unpolarised. Then r²SCAN relaxed it for up to about eight steps at one k-point, with the channel's inner planes held, and lined up the two sides by the potentials at their atoms. The insulator's edges are medians over 6 cells of the glass alone, which PET-MAD quenched and r²SCAN relaxed. They are from PBE0 with 1/ε∞ of exact exchange, in one snapshot of PET-MAD's zero-point and 300 K vibrations. The channel's edges are HSE06's at r²SCAN's lattice, with the valence edge raised as spin–orbit coupling raises r²SCAN's. The code is our DFT code, but for the channel's lattice and spin–orbit shift and the glass's ε∞, which are VASP's.", "check_against_measurements": {"summary": "This method failed its check, against internal photoemission from one group on 12 channels and photoemission from seven groups on silicon. Between channels, a change in the insulator's conduction edge over the channel's valence edge was 0.68 eV off (root mean square), where 0.5 was allowed and predicting no change gives 0.70. A change of insulator was 0.69 eV off for electrons, against 0.64, and 0.87 for holes, against 0.92. Without silica, both were about twice as far off as predicting no change. Against internal photoemission, the conduction edges of insulators other than silica lay 0.5 eV too low on silicon, on average, and 0.5 eV too high on germanium. Barriers for holes were 0.7 eV too high on average, and Al₂O₃'s and HfO₂'s on silicon 0.9 to 2.3 eV too high. Nine of the alloy channels weren't compared, SiGe among them. The channel's gap, which the barrier for electrons subtracts, is unchecked, as are the density, the permittivity and the bonds.", "properties": {}}, "caveats": ["The potential feels no long-range field, and it sets where the ions near the interface end up, and so the interface's dipole. Melting eight pairs again in r²SCAN moved their mean barriers by up to 0.7 eV, and the standard errors leave that out.", "A stack has a gap if r²SCAN gives it over 0.3 eV at its one k-point. The others are averaged in, and the mean is unsound if they are the majority.", "By our own rule, a cell is partly crystallised if its cations' strongest Bragg peak is over half a perfect crystal's. Glassy ones have 0.15 to 0.4 of it, and some lie between.", "The hybrid's gaps of these glasses can miss those of real films by about 2 eV either way. Silica's is 9.9 eV against a measured 8.9 (Afanas'ev and Stesmans, 2000)."], "this_stack": {"electron_barrier_ev": 2.961, "hole_barrier_ev": 2.132, "r2scan_gap_at_one_k_point_ev": 1.97}, "mean_of_all_stacks": {"electron_barrier_ev": 2.243, "hole_barrier_ev": 2.848, "percent_with_a_gap": 100.0}, "partly_crystallised": false, "strongest_bragg_peak_of_the_cations": 0.213, "mean_atom_of_the_channel_faces": {"bonds_to_insulator_anions": 1.875, "bonds_to_insulator_cations": 0.062, "bonds_along_the_face": 0.0, "share_with_under_four_bonds": 0.125}, "largest_force_left_ev_angstrom": 0.105, "quench_ps": 13.8, "structure_from_learned_potential": {"lattice_angstrom": [[11.115, 0.0, 0.0], [0.0, 11.115, 0.0], [0.0, 0.0, 32.319]], "sites_fractional": [["Ga", 0.9669, 0.9593, 0.4343], ["Ga", 0.2786, 0.2715, 0.4315], ["Ga", 0.999, 0.5073, 0.4274], ["Ga", 0.2741, 0.7813, 0.4194], ["Ga", 0.4961, 0.9729, 0.429], ["Ga", 0.7841, 0.2921, 0.4343], ["Ga", 0.5576, 0.5332, 0.4367], ["Ga", 0.7539, 0.7456, 0.4213], ["P", 0.1279, 0.3732, 0.3902], ["As", 0.3855, 0.1273, 0.3888], ["P", 0.1179, 0.8807, 0.3873], ["As", 0.3854, 0.616, 0.3926], ["P", 0.635, 0.3824, 0.3898], ["As", 0.8736, 0.1239, 0.3931], ["P", 0.6298, 0.8786, 0.3845], ["As", 0.8802, 0.6227, 0.3794], ["Ga", 0.0062, 0.2478, 0.3463], ["Ga", 0.2479, 0.0084, 0.3446], ["Ga", 0.0078, 0.7525, 0.3417], ["Ga", 0.2468, 0.4994, 0.346], ["Ga", 0.5114, 0.2559, 0.3453], ["Ga", 0.7483, 0.0088, 0.344], ["Ga", 0.5035, 0.7466, 0.3446], ["Ga", 0.7446, 0.4988, 0.342], ["P", 0.125, 0.125, 0.3009], ["As", 0.375, 0.375, 0.3009], ["P", 0.125, 0.625, 0.3009], ["As", 0.375, 0.875, 0.3009], ["P", 0.625, 0.125, 0.3009], ["As", 0.875, 0.375, 0.3009], ["P", 0.625, 0.625, 0.3009], ["As", 0.875, 0.875, 0.3009], ["Ga", 0.0044, 0.0, 0.2579], ["Ga", 0.2456, 0.25, 0.2579], ["Ga", 0.0044, 0.5, 0.2579], ["Ga", 0.2456, 0.75, 0.2579], ["Ga", 0.5044, 0.0, 0.2579], ["Ga", 0.7456, 0.25, 0.2579], ["Ga", 0.5044, 0.5, 0.2579], ["Ga", 0.7456, 0.75, 0.2579], ["P", 0.125, 0.375, 0.215], ["As", 0.375, 0.125, 0.215], ["P", 0.125, 0.875, 0.215], ["As", 0.375, 0.625, 0.215], ["P", 0.625, 0.375, 0.215], ["As", 0.875, 0.125, 0.215], ["P", 0.625, 0.875, 0.215], ["As", 0.875, 0.625, 0.215], ["Ga", 0.0044, 0.25, 0.172], ["Ga", 0.2456, 0.0, 0.172], ["Ga", 0.0044, 0.75, 0.172], ["Ga", 0.2456, 0.5, 0.172], ["Ga", 0.5044, 0.25, 0.172], ["Ga", 0.7456, 0.0, 0.172], ["Ga", 0.5044, 0.75, 0.172], ["Ga", 0.7456, 0.5, 0.172], ["P", 0.125, 0.125, 0.129], ["As", 0.375, 0.375, 0.129], ["P", 0.125, 0.625, 0.129], ["As", 0.375, 0.875, 0.129], ["P", 0.625, 0.125, 0.129], ["As", 0.875, 0.375, 0.129], ["P", 0.625, 0.625, 0.129], ["As", 0.875, 0.875, 0.129], ["Ga", 0.0107, 0.9907, 0.0859], ["Ga", 0.2468, 0.2513, 0.0875], ["Ga", 0.9981, 0.5024, 0.085], ["Ga", 0.2566, 0.7429, 0.0858], ["Ga", 0.5066, 0.9958, 0.0861], ["Ga", 0.7532, 0.2475, 0.0854], ["Ga", 0.5092, 0.4958, 0.0861], ["Ga", 0.7509, 0.7476, 0.083], ["P", 0.12, 0.3705, 0.0467], ["As", 0.3745, 0.125, 0.0443], ["P", 0.1407, 0.871, 0.0434], ["As", 0.3758, 0.6075, 0.0426], ["P", 0.6408, 0.3867, 0.0402], ["As", 0.877, 0.112, 0.0434], ["P", 0.6221, 0.8711, 0.0405], ["As", 0.8789, 0.6243, 0.0356], ["Ga", 0.0164, 0.2324, 0.0049], ["Ga", 0.2301, 0.0173, 0.9996], ["Ga", 0.0467, 0.7288, 0.9986], ["Ga", 0.2303, 0.4876, 0.0009], ["Ga", 0.5398, 0.2255, 0.0137], ["Ga", 0.7327, 0.0102, 0.9993], ["Ga", 0.5063, 0.7294, 0.0009], ["Ga", 0.7294, 0.5309, 0.9868], ["O", 0.9208, 0.3082, 0.7212], ["Y", 0.261, 0.5768, 0.9109], ["O", 0.9737, 0.0197, 0.6481], ["O", 0.9846, 0.8506, 0.9678], ["O", 0.1716, 0.2118, 0.7453], ["Y", 0.9459, 0.0736, 0.8543], ["Y", 0.8446, 0.1809, 0.6765], ["O", 0.7124, 0.9971, 0.855], ["Y", 0.5929, 0.1174, 0.6228], ["O", 0.9922, 0.3042, 0.6377], ["O", 0.4818, 0.9054, 0.5443], ["Y", 0.2086, 0.0296, 0.7661], ["Y", 0.5328, 0.1595, 0.7415], ["Si", 0.9563, 0.7127, 0.4873], ["O", 0.4253, 0.3565, 0.5373], ["O", 0.6443, 0.2903, 0.7777], ["O", 0.8129, 0.7439, 0.9235], ["Y", 0.3428, 0.008, 0.508], ["Y", 0.1892, 0.6884, 0.743], ["Si", 0.3947, 0.2621, 0.66], ["O", 0.5001, 0.3074, 0.6283], ["Y", 0.8425, 0.3213, 0.7809], ["Y", 0.4739, 0.746, 0.6032], ["O", 0.8548, 0.1281, 0.7961], ["O", 0.0969, 0.6505, 0.8898], ["O", 0.8688, 0.0223, 0.723], ["O", 0.1851, 0.9584, 0.5375], ["O", 0.6362, 0.4553, 0.5625], ["O", 0.4146, 0.7834, 0.9573], ["O", 0.8806, 0.626, 0.5178], ["O", 0.67, 0.9867, 0.7738], ["Y", 0.1076, 0.3338, 0.6975], ["O", 0.1622, 0.6143, 0.5954], ["O", 0.3272, 0.4028, 0.4623], ["O", 0.8828, 0.4194, 0.4539], ["O", 0.3172, 0.1328, 0.8724], ["O", 0.1905, 0.474, 0.7378], ["O", 0.5618, 0.8201, 0.8251], ["O", 0.365, 0.4852, 0.8083], ["Y", 0.8014, 0.1306, 0.5348], ["Y", 0.2272, 0.3584, 0.7924], ["Y", 0.7895, 0.4399, 0.5181], ["Y", 0.4121, 0.6801, 0.8138], ["O", 0.5332, 0.0313, 0.4803], ["O", 0.4359, 0.5854, 0.5497], ["O", 0.8452, 0.8479, 0.6081], ["O", 0.9347, 0.3154, 0.9664], ["Si", 0.7171, 0.6035, 0.811], ["O", 0.6128, 0.6381, 0.9691], ["O", 0.8856, 0.8104, 0.4552], ["Si", 0.5941, 0.9852, 0.5258], ["Y", 0.297, 0.4644, 0.5905], ["O", 0.4894, 0.7986, 0.6741], ["O", 0.7307, 0.9482, 0.5184], ["Y", 0.3876, 0.5179, 0.6977], ["O", 0.6249, 0.1306, 0.9784], ["O", 0.2789, 0.4073, 0.9537], ["O", 0.9871, 0.7313, 0.7432], ["O", 0.3948, 0.2419, 0.8033], ["Y", 0.5957, 0.7138, 0.722], ["O", 0.5796, 0.4686, 0.4883], ["O", 0.2922, 0.8372, 0.8925], ["O", 0.7942, 0.0909, 0.6067], ["Si", 0.0587, 0.339, 0.8672], ["O", 0.7719, 0.4607, 0.9367], ["O", 0.396, 0.1146, 0.6535], ["Si", 0.4299, 0.1605, 0.844], ["Si", 0.9062, 0.7544, 0.7836], ["O", 0.9659, 0.7051, 0.8249], ["O", 0.234, 0.7645, 0.8027], ["O", 0.0194, 0.8008, 0.5229], ["O", 0.1382, 0.1453, 0.9797], ["Si", 0.8853, 0.8674, 0.9321], ["O", 0.5316, 0.2365, 0.8704], ["O", 0.6537, 0.1411, 0.6875], ["Si", 0.8577, 0.3438, 0.9261], ["O", 0.4964, 0.0458, 0.8225], ["O", 0.9642, 0.0045, 0.5632], ["O", 0.6178, 0.912, 0.6193], ["O", 0.8889, 0.5058, 0.6008], ["O", 0.4262, 0.3041, 0.7075], ["O", 0.1683, 0.893, 0.7156], ["O", 0.2867, 0.1981, 0.489], ["Si", 0.6117, 0.9547, 0.8215], ["O", 0.8759, 0.3065, 0.5608], ["O", 0.5873, 0.5423, 0.6964], ["O", 0.3888, 0.0191, 0.7393], ["Si", 0.1883, 0.7084, 0.6343], ["Y", 0.1279, 0.8248, 0.8557], ["Si", 0.38, 0.8971, 0.9262], ["Y", 0.965, 0.6713, 0.5844], ["O", 0.7625, 0.8016, 0.6819], ["O", 0.0607, 0.2074, 0.8897], ["O", 0.6453, 0.6645, 0.45], ["O", 0.2717, 0.3413, 0.6497], ["O", 0.7628, 0.3288, 0.6338], ["O", 0.2877, 0.8102, 0.6227], ["O", 0.6687, 0.683, 0.6163], ["Y", 0.905, 0.6115, 0.8816], ["Y", 0.5923, 0.7336, 0.9025], ["O", 0.9574, 0.912, 0.891], ["O", 0.7725, 0.6949, 0.7751], ["O", 0.002, 0.0186, 0.4858], ["O", 0.1008, 0.0033, 0.8234], ["O", 0.3549, 0.8919, 0.4507], ["Y", 0.9703, 0.8667, 0.6918], ["Y", 0.6266, 0.4798, 0.6331], ["O", 0.3971, 0.6715, 0.7426], ["O", 0.5152, 0.9353, 0.9099], ["O", 0.1929, 0.3929, 0.8734], ["O", 0.1537, 0.6189, 0.9757], ["Si", 0.0483, 0.9467, 0.5267], ["Si", 0.8171, 0.0122, 0.7689], ["Y", 0.3495, 0.9281, 0.6812], ["O", 0.7496, 0.2559, 0.4875], ["O", 0.5853, 0.5762, 0.7935], ["Si", 0.5178, 0.4751, 0.5339], ["O", 0.4418, 0.6227, 0.8813], ["O", 0.3139, 0.0099, 0.9504], ["O", 0.7989, 0.2306, 0.9023], ["Si", 0.3039, 0.3385, 0.5076], ["O", 0.6022, 0.1113, 0.5527], ["O", 0.9518, 0.4129, 0.8921], ["Si", 0.8879, 0.36, 0.6084], ["Y", 0.2347, 0.2222, 0.9235], ["Y", 0.534, 0.3933, 0.8196], ["O", 0.027, 0.3291, 0.8188], ["O", 0.785, 0.9722, 0.946], ["Si", 0.8969, 0.9887, 0.608], ["O", 0.7179, 0.6573, 0.8573], ["Si", 0.7143, 0.8121, 0.6345], ["O", 0.0512, 0.7627, 0.6393], ["O", 0.2, 0.3857, 0.537], ["O", 0.2246, 0.6369, 0.676], ["Y", 0.6454, 0.1012, 0.9078], ["O", 0.8828, 0.8977, 0.7909], ["O", 0.7979, 0.4841, 0.8165], ["O", 0.053, 0.6361, 0.4605], ["O", 0.4312, 0.5578, 0.6309]]}, "structure_after_r2scan": {"lattice_angstrom": [[11.115, 0.0, 0.0], [0.0, 11.115, 0.0], [0.0, 0.0, 32.319]], "sites_fractional": [["Ga", 0.9637, 0.9595, 0.4337], ["Ga", 0.2675, 0.2747, 0.4323], ["Ga", 0.9946, 0.5126, 0.4288], ["Ga", 0.2692, 0.7828, 0.4205], ["Ga", 0.4862, 0.9806, 0.43], ["Ga", 0.7798, 0.2958, 0.4325], ["Ga", 0.548, 0.5321, 0.4338], ["Ga", 0.7502, 0.7435, 0.4223], ["P", 0.1216, 0.3761, 0.3902], ["As", 0.3787, 0.132, 0.389], ["P", 0.1145, 0.8798, 0.3866], ["As", 0.3817, 0.6205, 0.3919], ["P", 0.6309, 0.3826, 0.3878], ["As", 0.8705, 0.1239, 0.3931], ["P", 0.6231, 0.8774, 0.3874], ["As", 0.8788, 0.6262, 0.3792], ["Ga", 0.004, 0.2472, 0.3463], ["Ga", 0.2461, 0.0077, 0.3448], ["Ga", 0.0078, 0.7519, 0.3412], ["Ga", 0.2444, 0.4979, 0.346], ["Ga", 0.5096, 0.2546, 0.345], ["Ga", 0.7453, 0.0056, 0.345], ["Ga", 0.5032, 0.7479, 0.3444], ["Ga", 0.7445, 0.4994, 0.342], ["P", 0.125, 0.125, 0.3009], ["As", 0.375, 0.375, 0.3009], ["P", 0.125, 0.625, 0.3009], ["As", 0.375, 0.875, 0.3009], ["P", 0.625, 0.125, 0.3009], ["As", 0.875, 0.375, 0.3009], ["P", 0.625, 0.625, 0.3009], ["As", 0.875, 0.875, 0.3009], ["Ga", 0.0044, 0.0, 0.2579], ["Ga", 0.2456, 0.25, 0.2579], ["Ga", 0.0044, 0.5, 0.2579], ["Ga", 0.2456, 0.75, 0.2579], ["Ga", 0.5044, 0.0, 0.2579], ["Ga", 0.7456, 0.25, 0.2579], ["Ga", 0.5044, 0.5, 0.2579], ["Ga", 0.7456, 0.75, 0.2579], ["P", 0.125, 0.375, 0.215], ["As", 0.375, 0.125, 0.215], ["P", 0.125, 0.875, 0.215], ["As", 0.375, 0.625, 0.215], ["P", 0.625, 0.375, 0.215], ["As", 0.875, 0.125, 0.215], ["P", 0.625, 0.875, 0.215], ["As", 0.875, 0.625, 0.215], ["Ga", 0.0044, 0.25, 0.172], ["Ga", 0.2456, 0.0, 0.172], ["Ga", 0.0044, 0.75, 0.172], ["Ga", 0.2456, 0.5, 0.172], ["Ga", 0.5044, 0.25, 0.172], ["Ga", 0.7456, 0.0, 0.172], ["Ga", 0.5044, 0.75, 0.172], ["Ga", 0.7456, 0.5, 0.172], ["P", 0.125, 0.125, 0.129], ["As", 0.375, 0.375, 0.129], ["P", 0.125, 0.625, 0.129], ["As", 0.375, 0.875, 0.129], ["P", 0.625, 0.125, 0.129], ["As", 0.875, 0.375, 0.129], ["P", 0.625, 0.625, 0.129], ["As", 0.875, 0.875, 0.129], ["Ga", 0.0066, 0.9943, 0.0851], ["Ga", 0.2461, 0.2513, 0.0869], ["Ga", 0.9988, 0.5019, 0.085], ["Ga", 0.2517, 0.7458, 0.0861], ["Ga", 0.5059, 0.9958, 0.0856], ["Ga", 0.7521, 0.2457, 0.0852], ["Ga", 0.5067, 0.4957, 0.0866], ["Ga", 0.7502, 0.7461, 0.0828], ["P", 0.1172, 0.3686, 0.0455], ["As", 0.3706, 0.1219, 0.0438], ["P", 0.1341, 0.8712, 0.0438], ["As", 0.3675, 0.6052, 0.0441], ["P", 0.634, 0.3787, 0.0422], ["As", 0.8708, 0.1115, 0.0401], ["P", 0.6178, 0.8665, 0.0402], ["As", 0.8774, 0.6202, 0.0364], ["Ga", 0.0173, 0.2276, 0.0026], ["Ga", 0.2296, 0.0107, 0.9991], ["Ga", 0.0373, 0.732, 0.9987], ["Ga", 0.2222, 0.4937, 0.9996], ["Ga", 0.534, 0.2208, 0.0115], ["Ga", 0.723, 0.004, 0.9969], ["Ga", 0.5045, 0.7156, 0.0026], ["Ga", 0.7294, 0.5115, 0.9915], ["O", 0.898, 0.3352, 0.7192], ["Y", 0.2496, 0.5893, 0.9091], ["O", 0.9595, 0.0474, 0.6462], ["O", 0.9662, 0.8509, 0.969], ["O", 0.15, 0.2348, 0.7407], ["Y", 0.927, 0.0686, 0.8516], ["Y", 0.8258, 0.2082, 0.674], ["O", 0.6831, 0.9897, 0.8487], ["Y", 0.5772, 0.1611, 0.6213], ["O", 0.9605, 0.3343, 0.635], ["O", 0.4672, 0.9279, 0.5452], ["Y", 0.1918, 0.0562, 0.7642], ["Y", 0.5133, 0.1923, 0.7381], ["Si", 0.9463, 0.7205, 0.4892], ["O", 0.4016, 0.3684, 0.5381], ["O", 0.6224, 0.3148, 0.7783], ["O", 0.809, 0.728, 0.9228], ["Y", 0.3235, 0.0154, 0.5076], ["Y", 0.1697, 0.7091, 0.7412], ["Si", 0.3702, 0.2944, 0.658], ["O", 0.4782, 0.3451, 0.6288], ["Y", 0.8214, 0.3458, 0.779], ["Y", 0.4501, 0.7786, 0.6038], ["O", 0.8385, 0.1524, 0.7967], ["O", 0.0797, 0.6522, 0.8863], ["O", 0.8502, 0.0561, 0.7216], ["O", 0.1733, 0.9651, 0.5417], ["O", 0.6086, 0.4881, 0.5593], ["O", 0.4152, 0.7451, 0.955], ["O", 0.8641, 0.6374, 0.5186], ["O", 0.6454, 0.0321, 0.7698], ["Y", 0.0831, 0.3629, 0.6941], ["O", 0.13, 0.6393, 0.5946], ["O", 0.3048, 0.41, 0.4625], ["O", 0.8776, 0.4212, 0.4526], ["O", 0.3107, 0.1488, 0.8808], ["O", 0.1675, 0.4983, 0.7347], ["O", 0.542, 0.835, 0.797], ["O", 0.3484, 0.4962, 0.8047], ["Y", 0.7836, 0.1583, 0.5342], ["Y", 0.2092, 0.3782, 0.7867], ["Y", 0.7531, 0.4655, 0.5102], ["Y", 0.3993, 0.6879, 0.8114], ["O", 0.5156, 0.0481, 0.4803], ["O", 0.399, 0.6001, 0.5435], ["O", 0.8233, 0.8793, 0.6082], ["O", 0.9719, 0.3029, 0.9549], ["Si", 0.6999, 0.622, 0.8082], ["O", 0.6159, 0.6213, 0.9738], ["O", 0.8776, 0.8158, 0.4556], ["Si", 0.578, 0.0101, 0.5262], ["Y", 0.2689, 0.4943, 0.5873], ["O", 0.4613, 0.8278, 0.6732], ["O", 0.715, 0.9737, 0.5188], ["Y", 0.3703, 0.5468, 0.6938], ["O", 0.6142, 0.1225, 0.9764], ["O", 0.2705, 0.4192, 0.952], ["O", 0.9684, 0.759, 0.7407], ["O", 0.369, 0.2489, 0.8067], ["Y", 0.5688, 0.7498, 0.7228], ["O", 0.546, 0.4715, 0.4858], ["O", 0.2825, 0.8077, 0.8939], ["O", 0.7815, 0.1202, 0.6045], ["Si", 0.0374, 0.3518, 0.8607], ["O", 0.7636, 0.4228, 0.9451], ["O", 0.3756, 0.148, 0.6504], ["Si", 0.4119, 0.1664, 0.8462], ["Si", 0.8846, 0.7792, 0.7806], ["O", 0.9483, 0.7334, 0.8219], ["O", 0.2177, 0.7594, 0.8035], ["O", 0.002, 0.8124, 0.5249], ["O", 0.1421, 0.1397, 0.9786], ["Si", 0.8722, 0.8575, 0.9312], ["O", 0.5273, 0.2338, 0.8681], ["O", 0.6352, 0.1733, 0.6864], ["Si", 0.8568, 0.3266, 0.9246], ["O", 0.4616, 0.0404, 0.8259], ["O", 0.9483, 0.0251, 0.5604], ["O", 0.5957, 0.9526, 0.6211], ["O", 0.8439, 0.5362, 0.6075], ["O", 0.3977, 0.3338, 0.7062], ["O", 0.1503, 0.9206, 0.7149], ["O", 0.2675, 0.2057, 0.4895], ["Si", 0.5836, 0.9656, 0.8124], ["O", 0.8437, 0.3459, 0.558], ["O", 0.5664, 0.578, 0.6932], ["O", 0.3696, 0.0496, 0.7362], ["Si", 0.1608, 0.7338, 0.633], ["Y", 0.1158, 0.8278, 0.8544], ["Si", 0.3761, 0.8654, 0.927], ["Y", 0.928, 0.6948, 0.5867], ["O", 0.7378, 0.8378, 0.6822], ["O", 0.0437, 0.2134, 0.8766], ["O", 0.6696, 0.6324, 0.4513], ["O", 0.2469, 0.3711, 0.6467], ["O", 0.7281, 0.3452, 0.6304], ["O", 0.2604, 0.8358, 0.622], ["O", 0.6458, 0.7224, 0.6151], ["Y", 0.8929, 0.6153, 0.8733], ["Y", 0.5887, 0.708, 0.9086], ["O", 0.9428, 0.9093, 0.8908], ["O", 0.7552, 0.7115, 0.7719], ["O", 0.0129, 0.02, 0.483], ["O", 0.0864, 0.0038, 0.8206], ["O", 0.3463, 0.8957, 0.451], ["Y", 0.9495, 0.8973, 0.6912], ["Y", 0.6098, 0.5163, 0.6302], ["O", 0.3755, 0.6888, 0.7412], ["O", 0.5086, 0.9035, 0.9087], ["O", 0.1671, 0.4066, 0.874], ["O", 0.1455, 0.6254, 0.9753], ["Si", 0.0384, 0.9571, 0.5274], ["Si", 0.7943, 0.044, 0.7669], ["Y", 0.3259, 0.9624, 0.6781], ["O", 0.7278, 0.2721, 0.4846], ["O", 0.571, 0.5804, 0.7924], ["Si", 0.4871, 0.491, 0.5316], ["O", 0.4448, 0.6058, 0.8776], ["O", 0.3178, 0.9697, 0.9548], ["O", 0.7961, 0.2078, 0.9043], ["Si", 0.2816, 0.3475, 0.5081], ["O", 0.5855, 0.1383, 0.5516], ["O", 0.9212, 0.4101, 0.8866], ["Si", 0.8527, 0.3886, 0.6067], ["Y", 0.1995, 0.2495, 0.9215], ["Y", 0.5096, 0.4074, 0.8232], ["O", 0.0138, 0.3675, 0.8121], ["O", 0.7641, 0.9554, 0.9439], ["Si", 0.8825, 0.0163, 0.606], ["O", 0.6984, 0.6829, 0.8534], ["Si", 0.6907, 0.8503, 0.6348], ["O", 0.0246, 0.7879, 0.6396], ["O", 0.1764, 0.3964, 0.5365], ["O", 0.2016, 0.6602, 0.6738], ["Y", 0.6299, 0.0863, 0.9043], ["O", 0.8522, 0.922, 0.787], ["O", 0.7933, 0.5116, 0.8157], ["O", 0.0431, 0.6422, 0.463], ["O", 0.4105, 0.5909, 0.6264]]}, "definitions": "The barrier for holes is the channel's valence edge less the insulator's, and that for electrons is the insulator's conduction edge less the channel's. By our own rule, the glass's valence edge passes over one filled level for every 20 anions, which in oxides usually puts it 0.2 to 0.7 eV under the highest, and with nitrogen can put it further. Its conduction edge passes over up to as many empty levels that are spread over fewer than ten atoms.", "run_times": ["r²SCAN and HSE06 on the channel's crystal in our DFT code (8 atoms): 49 s on 16 vCPUs (AMD EPYC).", "melt, quench and vibrations of the glass with PET-MAD, 6 runs (108 atoms): 786 to 2,354 s each on 4 vCPUs (AMD EPYC, Intel Xeon).", "r²SCAN relaxation of the glass in our DFT code, 6 runs (108 atoms): 112 to 362 s each on 16 vCPUs (AMD EPYC, Intel Xeon).", "levels of the glass in our DFT code, once with HSE06 and twice with dielectric-dependent PBE0, 6 runs (108 atoms): 221 to 355 s each on 16 vCPUs (AMD EPYC, Intel Xeon).", "melt and quench of the insulator on the channel with PET-MAD, 10 runs (227 atoms): 873 to 2,017 s each on 16 vCPUs (AMD EPYC).", "r²SCAN relaxation of the stack in our DFT code, 10 runs (227 atoms): 156 to 413 s each on 16 vCPUs (AMD EPYC, Intel Xeon)."]}